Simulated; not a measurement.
{"formula": "Ca2Al2O5", "space_group": "Fmmm", "property": "point defect", "of": {"defect": "Gd on Ca's site"}, "method": {"name": "HSE06 supercell at one k-point, with the atoms held where r²SCAN left them after a search in PBEsol, and corrected for its size, with the 4f electrons of Gd held in the core, as many as Gd³⁺ has", "program": "VASP 6.6.1, with our DFT code for the band gap and the permittivities, and pydefect 0.10.1 for the correction", "known_error": "This sort of defect wasn't checked systematically, but donors' levels deeper than 0.1 eV were 0.3 eV from measured ones on average, and anion vacancies' 0.5 eV; any level at which the 4f shell of Gd gains or loses an electron is missing, and so is any charge that needs one."}, "notes": ["Charges from +1 to −1 were calculated, in a supercell of 90 atoms whose images lie 11.0 Å apart. There, at one mean-value k-point, away from Γ, VASP relaxed eleven defect structures with PBEsol, and then, with r²SCAN, the best at each charge that the defect held. A relaxation stops, often at its first step in the second functional, once it is predicted to gain under 4 meV more in the first or 8 meV in the second, and that gain is counted. One that runs out of steps may have up to 50 meV left. The size correction (after Kumagai and Oba) uses a static permittivity of 9.8 to 11.7 by axis.", "This Gd has its usual valence at a charge of +1, so at −1 the last electrons may be trapped on the host's atoms beside it. Only the nearest neighbours are listed, so longer bonds may be left out.", "The remaining notes are on the crystal's structure and ground state.", "The crystal lies 28 meV per atom above another structure of this formula, a measured one (COD 9002389) in space group Ima2.", "The gap in r²SCAN is typically 20 to 30% too narrow, by our tests."], "caution": "Some of these results are doubtful; see the notes after them.", "structure": {"cell": {"a": 7.439, "b": 7.616, "c": 14.447}, "sites": [["Ca", "16m", 0, 0.227, 0.1437], ["Al", "8d", 0.25, 0, 0.25], ["Al", "8g", 0.3232, 0, 0], ["O", "8f", 0.25, 0.25, 0.25], ["O", "8h", 0, 0.3356, 0], ["O", "8i", 0, 0, 0.2619], ["O", "16n", 0.2185, 0, 0.1082]], "relaxed_in": "r²SCAN", "starting_structure": "a calculated one from the Alexandria database"}, "values": {"host_band_gap_eV": 5.16, "stable_charges": null, "transition_levels": [{"charges": "+1/-1", "above_valence_band_eV": null, "below_conduction_band_eV": null}]}, "ground_state": {"method": "r²SCAN", "program": "our DFT code", "energy_above_hull_meV_per_atom": 28, "magnetic_order": "none"}, "notes_on_the_results": {"notes": ["VASP then ran HSE06 on two of the defect's structures and on the perfect cell, with the atoms held. Those are the states that were stable in r²SCAN or might become so, and the hybrid hasn't tested any other charge. The valence-band top is the perfect cell's highest level, moved by r²SCAN's step from its k-point to the true top, and the gap of 5.2 eV is HSE06's by our DFT code.", "As the Fermi level rises through the gap, the defect's charge seems to go from +1 to −1. (+1/−1) isn't settled: at a charge of 0, the search for a trapped electron found only one that has at most a quarter of its orbital on any one atom, and whose depth this method can't give. Whatever that state's energy, the charges +1 and −1 cross 4.35 eV above the valence-band top and 0.81 eV below the conduction-band bottom, so the donor level is at least that deep. The charge of −1 may not be stable at all, since the state at a charge of 0 may lie lower.", "Counting from the valence-band top, the study from r²SCAN's energies, in the same gap, has (+1/−1) unsettled at 4.32 eV. Not all of that study's levels are settled.", "At a charge of +1, it has 7 O at 2.25 to 2.41 Å, where Ca had 7 O at 2.23 to 2.49 Å. At a charge of −1, it has 7 O at 2.31 to 2.53 Å, where Ca had 7 O at 2.23 to 2.49 Å, and one O atom has moved 1.4 Å off its site.", "The 4f electrons of Gd are held in the core, so any band edge, level or trapping that they would bring is left out. At a charge of −1 the extra electrons spread widely from each of the search's usual starting structures that settled in PBEsol, whose conduction band lies too low. So four distorted starting structures were relaxed again at a k-point where that band lies 0.37 eV higher. The lowest structure that kept those electrons localised was relaxed in r²SCAN at the usual k-point, and kept them there too.", "HSE06 often makes so wide a gap too narrow, by a few tenths of an eV or, in the widest, by over 2 eV, so levels may lie further from one edge or both than is given, and one just inside the true gap may be missed."]}, "run_times": {"this_property": ["Our DFT code, r²SCAN single point (18 atoms, 45 k-points): 8 s on 4 vCPUs (AMD EPYC).", "Our DFT code, HSE06 single point (18 atoms, 32 k-points): 25 s on 16 vCPUs (AMD EPYC).", "Our DFT code, r²SCAN single point with band energies (18 atoms, 96 k-points, bands at 4 k-points): 15 s on 4 vCPUs (AMD EPYC).", "Our DFT code, r²SCAN DFPT Γ-point phonons, permittivity and Born charges with their ground state (18 atoms, 45 k-points, further k-points of its own for the field's response): 24 s on 16 vCPUs (AMD EPYC).", "pydefect, finite-size charge corrections, 17 runs: 2 to 3 s each on 4 vCPUs (AMD EPYC), summing to 35 s.", "Its runs, timed or not, include those on the perfect crystal, and the semilocal search for the defect's structures."]}}